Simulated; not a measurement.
{"formula": "Y3Mg8", "space_group": "R-3m", "property": "orbital make-up of the electronic states", "method": {"name": "r²SCAN, with Löwdin's projections of the states", "program": "our DFT code", "known_error": "In our tests on 61 crystals, our DFT code and VASP agreed within 0.05 eV on a centre and 1 point on a share nine times in ten, but another choice of orbitals often changes a share by 10 to 60% of itself, and typically moves a centre by 0.1 eV, or by 0.3 for an early metal's d and 0.7 for a metal's p."}, "notes": ["Our DFT code projects the states on free atoms' orbitals, made orthogonal by Löwdin's method, and our own script averages over energy, so counts and shares are approximate.", "A shell's centre is the mean energy of the middle 80% of its filled states, over all its element's atoms, and its marks are the means around their 10% and 90% points. Its count includes its share of the bonds, so a formally empty shell has one too.", "Energies are from the Fermi level, and states are counted down to −17 eV. A shell may have gaps between its marks, so its centre is a mean and needn't be a level. Weight in a distant band can pull a mark far out, and the centre too.", "Densities of states are of both spins, and are converged to about 5%, except beside narrow peaks and in dips. Those at the Fermi level are averaged over about 0.1 eV, so beside a steep edge they take in its tail.", "The rest of the states lies in shells that aren't named, such as most elements' outer s, or in no orbital, as between the atoms. Most metals' empty p shells aren't projected on, so their neighbours' counts and shares take in part of that weight.", "The d shell of Y is wide enough to take in part of the neighbours' states, so its weight in the filled states and at the Fermi level can be too high."], "structure": {"cell": {"a": 5.191, "c": 35.258}, "sites": [["Y", "3a", 0, 0, 0], ["Y", "6c", 0, 0, 0.4513], ["Mg", "6c", 0, 0, 0.0887], ["Mg", "6c", 0, 0, 0.1761], ["Mg", "6c", 0, 0, 0.2725], ["Mg", "6c", 0, 0, 0.3621]], "relaxed_in": "r²SCAN", "starting_structure": "a calculated one from the Alexandria database"}, "values": {"filled_shells": {"Y 4d": {"electrons_per_atom": 2.9, "centre_eV": -1.27, "lower_mark_eV": -3.1, "upper_mark_eV": -0.2}}, "states_at_the_fermi_level_per_eV_per_atom": 0.5, "mean_states_per_eV_per_atom_in_ranges_from_the_fermi_level": {"−1.5 to 0 eV": 0.61, "−0.3 to 0 eV": 0.56, "0 to 0.3 eV": 0.56, "0 to 1.5 eV": 0.59}, "shares_at_the_fermi_level_percent": {"Y 4d": 63, "the rest": 37}, "states_at_the_fermi_level_per_eV_per_atom_of_its_element": {"Y 4d": 1.16}}, "ground_state": {"method": "r²SCAN", "program": "our DFT code", "energy_above_hull_meV_per_atom": 23, "magnetic_order": "none"}, "notes_on_the_results": {"notes": ["Within 1.5 eV of the Fermi level the density of states, per eV and atom and averaged over about 0.1 eV, is highest (1.00) at the upper end of that range. Within 1.5 eV of the Fermi level it is lowest (0.34) at +0.50 eV."]}, "run_times": {"this_property": ["Our DFT code, r²SCAN single point with density of states (11 atoms, 8×8×8 k-mesh, 15×15×15 k-mesh for the density of states): 35 s on 16 vCPUs (AMD EPYC)."]}}